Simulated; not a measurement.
{"material": "amorphous SiO₂/largely crystalline HfO₂ with an oxide layer of 75% La and 25% Hg", "family": "dipole layers between amorphous silica and largely crystalline hafnia", "design": {"dopant": "La", "codopant": "Hg", "share": 25}, "added_cations_1e14_per_cm2": {"Hg": 1.81, "La": 5.44}, "method": "Learned potentials made this structure. NEP89 quenched the two films, and PET-MAD relaxed them, and then, with every mass set to 25 u, melted the middle of the stack at 5000 K, held it at 3200 K for 4.5 ps, cooled it to 1400 K in 9 ps and then to 100 K, and relaxed it. r²SCAN at 500 eV (PAW, Γ point, dipole correction) then relaxed it for up to 12 steps, towards 0.12 eV/Å. Atoms tagged 0 stayed where the potentials put them, and those tagged 2 moved as one body. The undoped stacks' and crystalline oxides' values were calculated beforehand in the DFT code, with the same PAW files. A threshold shift is the vacuum step of a blank, which is the same stack with a layer of HfO₂, less this stack's.", "check_against_measurements": "This method missed its check: for six elements, differences between mean shifts were 0.32 V off, where 0.25 was allowed and predicting no change gives 0.44. That supports a large change's direction, and not its size. The other quantities are unchecked. No measured shift was compared for Hg.", "limits": "There is no silicon channel, gate metal or fixed charge, and the layer was put at the interface by hand. The potentials have no explicit long-range electrostatics. PET-MAD's energies favour large dipoles more than r²SCAN's do, so it probably exaggerates differences between layers. The slab's free faces can set its gap. The melt's height is fixed by an assumed volume for each oxide, which the added thickness mostly repeats.", "note": "This is one small glass. Its step scatters from glass to glass by 0.6 to 1.2 V, depending on the layer, so only the mean of many is a prediction. A state's shares are as the DFT code divides it among the atoms, and another division would give other shares.", "zero_of_the_shifts": "The blank only adds HfO₂ to HfO₂, which should shift nothing, yet its vacuum step lies 0.26 ± 0.05 V from that of the stack with no layer, for an unknown cause. So the zero of these shifts is unsure by about that much, and those from the blank were mostly more negative than the measured ones.", "threshold_shift_of_all_cells_V": {"mean": -0.756, "standard_error": 0.068, "cells": 102, "mean_from_the_stack_with_no_layer": -0.483}, "r2SCAN": {"vacuum_step_hafnia_less_silica_eV": -1.254, "slab_gap_eV": 2.798, "highest_filled_state_shares": {"O": 0.95, "Si": 0.0, "Hf": 0.04, "La": 0.0, "Hg": 0.0}, "lowest_empty_state_shares": {"O": 0.49, "Si": 0.02, "Hf": 0.05, "La": 0.02, "Hg": 0.43}, "threshold_shift_V": 0.487, "largest_force_left_eV_per_angstrom": 0.606, "dopants": {"Hg": {"effective_coordination_number": 3.52, "oxygen_bond_angstrom": 2.232, "share_of_its_oxygens_on_Si": 0.29, "share_of_its_oxygens_on_Hf": 0.71}, "La": {"effective_coordination_number": 6.19, "oxygen_bond_angstrom": 2.466, "share_of_its_oxygens_on_Si": 0.36, "share_of_its_oxygens_on_Hf": 0.7}}, "Si_O_Si_bridges": 45, "oxygens_on_one_Si": 7, "O_O_bonds": 0}, "structure_from_the_learned_potentials": {"cell_angstrom": [10.5, 10.5, 30.0], "elements": "O Si Si O O Si Si O O Si O O O O O O Si Si O O O O O Si O O O O O Si O O Si Si Si O O O O O Si O Si O O Si O Si O O O O O O Si Si Si O Si O Si O O O O O Si Si Si O O O O O Hf O O O O O Hf O Hf O Hf O O O O Hf O O O O O Hf O Hf Hf O Hf O O Hf Hf O O O O Hf O O Hf O O Hf Hf O Hf Hf O Hf Hf O O O Hf O O O O Hf O Hf O O Hf Hf O O O O O O O La La Hg O O Hg O O O O La O La O O O La La", "tags": "1000100101101101111100110000111110100111001011001001100111001011001001112222122121212212112222211222212112121122122112121111112121122112221111111111111111111111111", "positions_angstrom": [[0.948, 0.034, 14.617], [0.858, 0.258, 6.84], [0.683, 7.931, 6.493], [0.767, 7.976, 8.123], [4.673, 10.326, 11.338], [5.648, 7.048, 6.747], [1.409, 3.101, 6.906], [2.946, 1.313, 10.169], [6.904, 7.275, 5.695], [10.216, 5.159, 13.228], [5.94, 0.401, 13.74], [8.52, 2.298, 8.368], [2.588, 1.044, 16.604], [3.03, 2.768, 13.757], [2.857, 6.079, 8.212], [3.369, 4.432, 20.145], [3.052, 10.401, 10.979], [2.468, 3.865, 12.737], [4.553, 7.489, 12.722], [9.982, 9.332, 10.024], [10.346, 3.455, 6.647], [1.143, 9.414, 5.959], [1.297, 4.763, 13.474], [6.505, 1.74, 14.398], [4.306, 6.373, 6.091], [8.108, 4.556, 7.146], [7.948, 8.412, 7.78], [8.141, 2.042, 5.895], [3.939, 3.803, 17.367], [7.564, 2.554, 9.698], [7.548, 5.167, 11.944], [2.232, 9.186, 10.224], [4.014, 6.298, 11.802], [8.178, 8.204, 6.159], [6.256, 10.492, 10.828], [1.36, 10.481, 8.363], [1.685, 6.778, 5.965], [1.881, 3.344, 11.307], [6.444, 1.426, 10.072], [2.259, 10.408, 12.435], [8.206, 0.493, 6.448], [6.148, 6.028, 7.895], [7.976, 3.642, 12.417], [6.993, 0.261, 7.543], [1.525, 8.155, 13.746], [1.024, 9.589, 13.293], [1.627, 2.932, 8.493], [8.802, 3.104, 6.972], [7.723, 10.209, 11.552], [5.395, 8.51, 7.476], [6.852, 3.969, 9.398], [8.383, 2.775, 11.093], [4.892, 6.089, 10.392], [9.749, 0.4, 6.963], [2.838, 5.842, 6.618], [2.501, 2.843, 9.87], [8.575, 6.156, 11.099], [3.789, 4.919, 12.707], [6.639, 9.308, 8.212], [1.596, 1.596, 6.272], [9.036, 9.222, 11.377], [2.412, 4.269, 6.333], [6.291, 9.297, 9.741], [6.801, 2.954, 13.302], [9.667, 7.594, 5.969], [8.064, 9.692, 5.454], [3.506, 5.588, 9.617], [0.899, 9.18, 9.214], [7.376, 5.182, 8.464], [8.382, 5.981, 9.488], [8.406, 7.726, 11.472], [3.65, 3.958, 9.579], [4.629, 6.593, 22.735], [4.299, 8.343, 24.546], [3.15, 10.093, 24.12], [7.108, 4.843, 24.5], [0.852, 10.294, 18.785], [9.552, 8.346, 24.543], [7.15, 10.097, 22.54], [8.505, 4.853, 20.593], [0.487, 1.344, 23.013], [6.586, 5.911, 18.445], [5.743, 4.843, 23.021], [9.747, 1.03, 17.184], [3.153, 3.093, 24.117], [1.856, 4.849, 24.496], [3.305, 9.022, 19.323], [7.156, 6.587, 22.538], [7.848, 1.483, 15.303], [7.102, 10.254, 20.369], [4.626, 3.093, 22.727], [4.625, 10.096, 22.735], [9.878, 6.597, 22.73], [1.854, 1.344, 24.486], [9.551, 4.849, 24.546], [2.119, 10.196, 20.359], [3.122, 1.419, 19.934], [8.406, 6.594, 24.123], [5.741, 1.346, 23.025], [9.549, 1.339, 24.541], [8.405, 3.094, 24.128], [9.933, 8.7, 16.887], [1.901, 3.097, 22.534], [1.996, 3.05, 20.437], [4.862, 4.728, 18.839], [7.157, 3.094, 22.542], [10.033, 5.703, 11.685], [9.877, 3.098, 22.738], [0.695, 1.33, 20.904], [9.875, 1.372, 19.237], [9.871, 10.094, 22.725], [7.11, 8.343, 24.492], [7.686, 6.103, 16.798], [1.901, 10.091, 22.533], [1.905, 6.593, 22.533], [7.29, 3.046, 20.391], [7.231, 6.469, 20.378], [4.296, 1.348, 24.546], [0.934, 10.489, 16.638], [3.153, 6.592, 24.121], [4.828, 9.645, 16.427], [3.834, 8.186, 17.32], [9.981, 4.805, 19.183], [0.748, 4.799, 20.857], [0.758, 6.491, 18.6], [0.793, 8.472, 20.746], [0.492, 4.848, 23.019], [0.712, 3.086, 18.905], [1.858, 8.346, 24.49], [6.618, 4.958, 15.753], [2.018, 8.745, 16.82], [8.404, 10.093, 24.122], [7.107, 1.348, 24.501], [10.242, 8.326, 18.867], [6.383, 8.319, 20.791], [4.298, 4.839, 24.54], [0.491, 8.347, 23.015], [5.739, 8.345, 23.021], [8.761, 6.974, 19.092], [5.951, 1.352, 20.943], [9.391, 4.994, 17.086], [8.443, 1.345, 20.661], [7.171, 7.82, 15.84], [6.411, 0.039, 18.516], [6.022, 3.055, 18.859], [1.118, 6.917, 15.615], [7.782, 9.996, 16.769], [8.755, 3.143, 16.228], [5.938, 4.911, 20.834], [9.798, 6.147, 14.399], [5.82, 7.67, 14.296], [2.614, 6.222, 10.878], [4.101, 6.606, 18.614], [5.307, 2.192, 15.435], [9.316, 3.774, 13.337], [3.672, 0.541, 14.546], [8.823, 9.785, 19.259], [4.543, 1.388, 17.966], [8.736, 3.066, 18.875], [10.081, 9.603, 12.551], [3.582, 6.721, 15.902], [4.411, 4.434, 15.266], [2.469, 6.664, 20.248]]}, "structure_after_r2SCAN": {"cell_angstrom": [10.5, 10.5, 30.0], "elements": "O Si Si O O Si Si O O Si O O O O O O Si Si O O O O O Si O O O O O Si O O Si Si Si O O O O O Si O Si O O Si O Si O O O O O O Si Si Si O Si O Si O O O O O Si Si Si O O O O O Hf O O O O O Hf O Hf O Hf O O O O Hf O O O O O Hf O Hf Hf O Hf O O Hf Hf O O O O Hf O O Hf O O Hf Hf O Hf Hf O Hf Hf O O O Hf O O O O Hf O Hf O O Hf Hf O O O O O O O La La Hg O O Hg O O O O La O La O O O La La", "tags": "1000100101101101111100110000111110100111001011001001100111001011001001112222122121212212112222211222212112121122122112121111112121122112221111111111111111111111111", "positions_angstrom": [[1.216, -0.046, 14.384], [0.858, 0.258, 6.84], [0.683, 7.931, 6.493], [0.767, 7.976, 8.123], [4.618, 10.262, 11.256], [5.648, 7.048, 6.747], [1.409, 3.101, 6.906], [2.997, 1.308, 10.045], [6.904, 7.275, 5.695], [10.38, 5.181, 13.106], [6.216, 0.512, 12.83], [8.52, 2.298, 8.368], [3.156, 0.916, 16.162], [3.276, 2.778, 13.574], [2.857, 6.079, 8.212], [4.097, 4.378, 19.534], [3.077, 10.358, 10.784], [2.618, 3.894, 12.641], [4.64, 7.585, 12.593], [10.041, 9.31, 10.035], [10.346, 3.455, 6.647], [1.143, 9.414, 5.959], [1.45, 4.792, 13.401], [6.875, 1.567, 13.916], [4.306, 6.373, 6.091], [8.108, 4.556, 7.146], [7.948, 8.412, 7.78], [8.141, 2.042, 5.895], [4.665, 3.764, 16.865], [7.582, 2.557, 9.69], [7.689, 5.198, 11.905], [2.307, 9.096, 10.08], [4.065, 6.398, 11.702], [8.178, 8.204, 6.159], [6.321, 10.575, 11.033], [1.36, 10.481, 8.363], [1.685, 6.778, 5.965], [1.954, 3.359, 11.255], [6.472, 1.506, 10.209], [2.217, 10.375, 12.189], [8.206, 0.493, 6.448], [6.148, 6.028, 7.895], [8.194, 3.681, 12.268], [6.993, 0.261, 7.543], [1.716, 8.025, 13.502], [1.155, 9.455, 13.115], [1.627, 2.932, 8.493], [8.802, 3.104, 6.972], [7.938, 10.264, 11.428], [5.395, 8.51, 7.476], [6.852, 3.969, 9.398], [8.587, 2.843, 10.949], [4.926, 6.131, 10.304], [9.749, 0.4, 6.963], [2.838, 5.842, 6.618], [2.557, 2.842, 9.815], [8.666, 6.195, 11.028], [3.901, 4.989, 12.584], [6.639, 9.308, 8.212], [1.596, 1.596, 6.272], [9.108, 9.192, 11.361], [2.412, 4.269, 6.333], [6.353, 9.447, 9.764], [6.998, 2.992, 13.096], [9.667, 7.594, 5.969], [8.064, 9.692, 5.454], [3.533, 5.586, 9.583], [0.899, 9.18, 9.214], [7.376, 5.182, 8.464], [8.431, 5.979, 9.438], [8.405, 7.728, 11.436], [3.704, 3.961, 9.53], [5.374, 6.549, 22.255], [5.044, 8.299, 24.066], [3.895, 10.049, 23.64], [7.852, 4.799, 24.02], [1.472, 10.242, 18.406], [10.297, 8.302, 24.063], [7.895, 10.053, 22.06], [9.161, 4.711, 20.179], [1.231, 1.299, 22.534], [7.506, 5.87, 17.913], [6.488, 4.798, 22.542], [10.304, 0.954, 16.773], [3.898, 3.049, 23.638], [2.6, 4.805, 24.016], [3.95, 8.996, 18.791], [7.901, 6.543, 22.058], [8.209, 1.201, 14.755], [7.747, 10.175, 19.877], [5.371, 3.049, 22.247], [5.37, 10.052, 22.256], [10.622, 6.553, 22.25], [2.599, 1.299, 24.006], [10.296, 4.805, 24.066], [2.836, 10.174, 19.905], [3.796, 1.384, 19.403], [9.151, 6.55, 23.643], [6.486, 1.302, 22.545], [10.294, 1.295, 24.062], [9.15, 3.05, 23.648], [10.511, 8.516, 16.551], [2.646, 3.053, 22.054], [2.712, 3.038, 19.943], [5.664, 4.711, 18.282], [7.901, 3.05, 22.062], [10.152, 5.79, 11.602], [10.622, 3.053, 22.258], [1.417, 1.296, 20.444], [10.554, 1.354, 18.823], [10.616, 10.05, 22.245], [7.855, 8.299, 24.012], [8.448, 5.972, 16.063], [2.646, 10.046, 22.053], [2.65, 6.549, 22.054], [7.947, 2.986, 19.906], [7.922, 6.405, 19.908], [5.04, 1.304, 24.066], [1.526, 10.372, 16.316], [3.898, 6.548, 23.641], [5.364, 9.478, 15.749], [4.447, 8.099, 16.832], [10.624, 4.794, 18.769], [1.491, 4.775, 20.38], [1.509, 6.468, 18.108], [1.57, 8.422, 20.318], [1.237, 4.804, 22.539], [1.366, 3.035, 18.47], [2.603, 8.301, 24.01], [7.307, 4.652, 15.355], [2.594, 8.633, 16.402], [9.149, 10.049, 23.642], [7.852, 1.304, 24.021], [10.938, 8.264, 18.543], [7.052, 8.257, 20.336], [5.042, 4.795, 24.061], [1.235, 8.303, 22.535], [6.484, 8.301, 22.542], [9.672, 6.869, 19.085], [6.632, 1.297, 20.457], [10.118, 4.966, 16.703], [9.113, 1.29, 20.186], [7.648, 7.702, 15.361], [7.032, -0.084, 18.012], [6.725, 2.979, 18.323], [1.621, 6.72, 15.432], [8.432, 9.798, 16.318], [9.209, 2.925, 15.971], [6.621, 4.839, 20.32], [9.887, 6.103, 14.326], [6.134, 7.647, 13.985], [2.648, 6.254, 10.832], [4.967, 6.622, 18.168], [5.667, 1.853, 14.971], [9.542, 3.766, 13.178], [3.949, 0.439, 14.01], [9.455, 9.667, 18.843], [5.197, 1.336, 17.445], [9.393, 3.022, 18.382], [10.128, 9.428, 12.586], [4.115, 6.551, 15.537], [5.07, 4.281, 14.764], [3.23, 6.596, 19.767]]}, "run_times": ["melt and quench of 2 cells with the learned potential PET-MAD, 64 runs (163 atoms): 2,840 to 6,545 s each on 4 vCPUs (AMD EPYC, Intel Xeon).", "r²SCAN relaxation, 112 runs (163 atoms): 130 to 1,193 s each on 16 vCPUs (AMD EPYC, Intel Xeon).", "HSE06 single point, 4 runs (163 atoms): 837 to 1,008 s each on 16 vCPUs (Intel Xeon)."]}